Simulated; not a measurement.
{"formula": "Pa2MoSi2", "space_group": "P4/mbm", "property": "orbital make-up of the electronic states", "method": {"name": "r²SCAN, with Löwdin's projections of the states", "program": "our DFT code", "known_error": "In our tests on 61 crystals, our DFT code and VASP agreed within 0.05 eV on a centre and 1 point on a share nine times in ten, but another choice of orbitals often changes a share by 10 to 60% of itself, and typically moves a centre by 0.1 eV, or by 0.3 for an early metal's d and 0.7 for a metal's p."}, "notes": ["Our DFT code projects the states on free atoms' orbitals, made orthogonal by Löwdin's method, and our own script averages over energy, so counts and shares are approximate.", "A shell's centre is the mean energy of the middle 80% of its filled states, over all its element's atoms, and its marks are the means around their 10% and 90% points. Its count includes its share of the bonds, so a formally empty shell has one too.", "Energies are from the Fermi level, and states are counted down to −12 eV, or −17 for Pa 6d, Mo 4d and Si 3p. A shell may have gaps between its marks, so its centre is a mean and needn't be a level. Weight in a distant band can pull a mark far out, and the centre too.", "In reality the 5f states of Pa are much changed by spin–orbit coupling and by correlation, which are left out, so their figures are only a rough guide.", "Densities of states are of both spins, and are converged to about 5%, except beside narrow peaks and in dips. Those at the Fermi level are averaged over about 0.1 eV, so beside a steep edge they take in its tail.", "The rest of the states lies in shells that aren't named, such as most elements' outer s, or in no orbital, as between the atoms. Most metals' empty p shells aren't projected on, so their neighbours' counts and shares take in part of that weight.", "The d shell of Pa is wide enough to take in part of the neighbours' states, so its weight in the filled states and at the Fermi level can be too high.", "The remaining notes are on the crystal's structure and ground state.", "Few compounds of Pa have been made, so a missing competing phase is likelier than usual.", "DFT can miss strong correlation in the 5f bands of protactinium, so the real states at the Fermi level may be quite different."], "caution": "The crystal's structure or ground state is in some doubt; see the notes after the results.", "values": {"filled_shells": {"Pa 6d": {"electrons_per_atom": 3.2, "centre_eV": -2.8, "lower_mark_eV": -7.2, "upper_mark_eV": -0.8}, "Pa 5f": {"electrons_per_atom": 1.6, "centre_eV": -1.22, "lower_mark_eV": -3.4, "upper_mark_eV": -0.2}, "Mo 4d": {"electrons_per_atom": 5.2, "centre_eV": -1.73, "lower_mark_eV": -4.1, "upper_mark_eV": -0.6}, "Si 3p": {"electrons_per_atom": 2.5, "centre_eV": -3.01, "lower_mark_eV": -5.6, "upper_mark_eV": -1.2}}, "states_at_the_fermi_level_per_eV_per_atom": 0.89, "mean_states_per_eV_per_atom_in_ranges_from_the_fermi_level": {"−1.5 to 0 eV": 0.94, "−0.3 to 0 eV": 0.65, "0 to 0.3 eV": 1.22, "0 to 1.5 eV": 2.3}, "shares_at_the_fermi_level_percent": {"Pa 5f": 57, "Pa 6d": 19, "Mo 4d": 15, "Si 3p": 5, "the rest": 5}, "states_at_the_fermi_level_per_eV_per_atom_of_its_element": {"Pa 6d": 0.42, "Pa 5f": 1.28, "Mo 4d": 0.65, "Si 3p": 0.1}}, "structure": {"cell": {"a": 6.743, "c": 4.293}, "sites": [["Pa", "4g", 0.1771, 0.6771, 0], ["Mo", "2b", 0, 0, 0.5], ["Si", "4h", 0.3731, 0.8731, 0.5]], "relaxed_in": "r²SCAN", "starting_structure": "a calculated one from the Alexandria database"}, "ground_state": {"method": "r²SCAN", "program": "our DFT code", "energy_above_hull_meV_per_atom": 42, "magnetic_order": "none"}, "notes_on_the_results": {"notes": ["Within 1.5 eV of the Fermi level the density of states, per eV and atom and averaged over about 0.1 eV, is highest (5.16) at the upper end of that range. Within 1.5 eV of the Fermi level it is lowest (0.57) at −0.20 eV.", "The remaining notes are on the crystal's structure and ground state.", "The crystal lies 42 meV per atom above another structure of this formula, one built by analogy with a form of Pa₂OsSi₂, in space group Immm."]}, "run_times": {"this_property": ["Our DFT code, r²SCAN single point with density of states (10 atoms, 288 k-points, 1,500-point k-mesh for the density of states): 21 s on 16 vCPUs (Intel Xeon)."]}}